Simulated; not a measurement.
{"series": "on α-cristobalite SiO₂(101) with 4.9 single silanols per nm²: first MMe₄ binds at O–H and loses Me as CH₄; and in this step H₂O replaces the grafted group's Me with OH, releasing CH₄", "what_changes": "the central atom M", "about": "These values are gathered from the members' own records, and the series may have further members that aren't given here. A pair of members is compared in the methods that have both. The methods disagree on it if two put it in opposite orders, each by more than any stated margin, and it's otherwise too close to tell if one is within that margin. Signs are counted likewise. A percentage is null where the mean size is within the margin. Agreement between methods doesn't show that they're right.", "quantities": [{"quantity": "the barrier from the lowest earlier minimum on the surface to the saddle, in eV", "methods_and_checks": ["Plane-wave PAW DFT on slabs in VASP 6.6.1, with no zero-point terms. A learned potential proposed the structures, r²SCAN+rVV10 converged them, and any other method is a single point on those. This sort of step missed our check against measurements. Against 4 measured apparent activation energies, of silanes with silica's OH and of water with Al–CH₃, with zero-point terms added, r²SCAN+rVV10 was off by 0.27 eV on average (31% of their mean size), and too low in 2. On the same structures the error was 0.26 eV (30%) in HSE06-D3(BJ), 0.28 eV (33%) in rev-vdW-DF2, 0.48 eV (56%) in RPBE. Of 5 differences over 0.3 eV between those cases, r²SCAN+rVV10 had the right sign in 3, and was off by 0.45 eV (55%) on average. One reference was measured in supercritical CO₂, and one is our slope through two measured rates. No barrier of a metal precursor, or on a nitride, was checked. As a rough test of energies, one molecule's ligand exchanges in r²SCAN+rVV10 released this share of a whole cycle's measured heat, which includes the film's condensation: 72% for Al₂O₃. These checks, and any counts of repeated searches, are from calculations in our DFT code, another code. On our DFT code's structures for 81 cases, VASP's barriers and energies differed from that code's by a mean 0.016 eV in r²SCAN+rVV10 (1.4% of their mean size), by 0.009 eV or less in HSE06-D3(BJ) and RPBE (under 1%), and by 0.031 eV in rev-vdW-DF2 (3%). In the 38 quickest of 64 cases that were repeated whole, r²SCAN+rVV10's values differed by a median 0.013 eV (1%). But three of those searches ended with another path or site, and had values up to fourfold, or 1.5 eV, apart. RPBE has no dispersion term, so can put a state that dispersion binds, as it does a large adsorbed molecule, far too high. The methods' agreement is therefore also counted without it. A value “on a cluster” is a hybrid's on the slab, corrected to the named method on a cluster that is cut from it, and so isn't independent of that hybrid's."], "members": [{"member": "Ge", "r²SCAN+rVV10": 2.1, "CCSD(T) on a cluster": 2.4, "HSE06-D3(BJ)": 2.22, "rev-vdW-DF2": 2.04, "RPBE": 2.01, "ωB97M-V on a cluster": 2.28}, {"member": "Sn", "r²SCAN+rVV10": 1.55, "CCSD(T) on a cluster": 1.81, "HSE06-D3(BJ)": 1.69, "rev-vdW-DF2": 1.53, "RPBE": 1.43, "ωB97M-V on a cluster": 1.74}], "agreement": {"margin": 0.03, "all methods but CCSD(T) on a cluster and RPBE and ωB97M-V on a cluster": {"on_each_member's_sign": {"agree": 2, "disagree": 0}, "on_each_pair's_order": {"agree": 1, "disagree": 0}}, "all methods": {"on_each_member's_sign": {"agree": 2, "disagree": 0}, "on_each_pair's_order": {"agree": 1, "disagree": 0}}, "HSE06-D3(BJ) against r²SCAN+rVV10": {"on_each_member's_sign": {"agree": 2, "disagree": 0}, "on_each_pair's_order": {"agree": 1, "disagree": 0}, "mean_difference": 0.13, "mean_absolute_difference_as_percent_of_the_mean_size": 7.1, "mean_absolute_difference_in_changes_between_members_as_percent_of_their_mean_size": 3.6}, "rev-vdW-DF2 against r²SCAN+rVV10": {"on_each_member's_sign": {"agree": 2, "disagree": 0}, "on_each_pair's_order": {"agree": 1, "disagree": 0}, "mean_difference": -0.04, "mean_absolute_difference_as_percent_of_the_mean_size": 2.2, "mean_absolute_difference_in_changes_between_members_as_percent_of_their_mean_size": 7.3}, "CCSD(T) on a cluster against r²SCAN+rVV10": {"on_each_member's_sign": {"agree": 2, "disagree": 0}, "on_each_pair's_order": {"agree": 1, "disagree": 0}, "mean_difference": 0.28, "mean_absolute_difference_as_percent_of_the_mean_size": 15.3, "mean_absolute_difference_in_changes_between_members_as_percent_of_their_mean_size": 7.3}, "RPBE against r²SCAN+rVV10": {"on_each_member's_sign": {"agree": 2, "disagree": 0}, "on_each_pair's_order": {"agree": 1, "disagree": 0}, "mean_difference": -0.105, "mean_absolute_difference_as_percent_of_the_mean_size": 5.8, "mean_absolute_difference_in_changes_between_members_as_percent_of_their_mean_size": 5.5}, "ωB97M-V on a cluster against r²SCAN+rVV10": {"on_each_member's_sign": {"agree": 2, "disagree": 0}, "on_each_pair's_order": {"agree": 1, "disagree": 0}, "mean_difference": 0.185, "mean_absolute_difference_as_percent_of_the_mean_size": 10.1, "mean_absolute_difference_in_changes_between_members_as_percent_of_their_mean_size": 1.8}}}, {"quantity": "the largest rise on the whole way from the reactants to the products, any desorption included, in eV", "methods_and_checks": ["Plane-wave PAW DFT on slabs in VASP 6.6.1, with no zero-point terms. A learned potential proposed the structures, r²SCAN+rVV10 converged them, and any other method is a single point on those. This sort of step missed our check against measurements. Against 4 measured apparent activation energies, of silanes with silica's OH and of water with Al–CH₃, with zero-point terms added, r²SCAN+rVV10 was off by 0.27 eV on average (31% of their mean size), and too low in 2. On the same structures the error was 0.26 eV (30%) in HSE06-D3(BJ), 0.28 eV (33%) in rev-vdW-DF2, 0.48 eV (56%) in RPBE. Of 5 differences over 0.3 eV between those cases, r²SCAN+rVV10 had the right sign in 3, and was off by 0.45 eV (55%) on average. One reference was measured in supercritical CO₂, and one is our slope through two measured rates. No barrier of a metal precursor, or on a nitride, was checked. As a rough test of energies, one molecule's ligand exchanges in r²SCAN+rVV10 released this share of a whole cycle's measured heat, which includes the film's condensation: 72% for Al₂O₃. These checks, and any counts of repeated searches, are from calculations in our DFT code, another code. On our DFT code's structures for 81 cases, VASP's barriers and energies differed from that code's by a mean 0.016 eV in r²SCAN+rVV10 (1.4% of their mean size), by 0.009 eV or less in HSE06-D3(BJ) and RPBE (under 1%), and by 0.031 eV in rev-vdW-DF2 (3%). In the 38 quickest of 64 cases that were repeated whole, r²SCAN+rVV10's values differed by a median 0.013 eV (1%). But three of those searches ended with another path or site, and had values up to fourfold, or 1.5 eV, apart. RPBE has no dispersion term, so can put a state that dispersion binds, as it does a large adsorbed molecule, far too high. The methods' agreement is therefore also counted without it. A value “on a cluster” is a hybrid's on the slab, corrected to the named method on a cluster that is cut from it, and so isn't independent of that hybrid's."], "members": [{"member": "Ge", "r²SCAN+rVV10": 2.1, "CCSD(T) on a cluster": 2.4, "HSE06-D3(BJ)": 2.22, "rev-vdW-DF2": 2.04, "RPBE": 2.01, "ωB97M-V on a cluster": 2.28}, {"member": "Sn", "r²SCAN+rVV10": 1.55, "CCSD(T) on a cluster": 1.81, "HSE06-D3(BJ)": 1.69, "rev-vdW-DF2": 1.53, "RPBE": 1.43, "ωB97M-V on a cluster": 1.74}], "agreement": {"margin": 0.03, "all methods but CCSD(T) on a cluster and RPBE and ωB97M-V on a cluster": {"on_each_member's_sign": {"agree": 2, "disagree": 0}, "on_each_pair's_order": {"agree": 1, "disagree": 0}}, "all methods": {"on_each_member's_sign": {"agree": 2, "disagree": 0}, "on_each_pair's_order": {"agree": 1, "disagree": 0}}, "HSE06-D3(BJ) against r²SCAN+rVV10": {"on_each_member's_sign": {"agree": 2, "disagree": 0}, "on_each_pair's_order": {"agree": 1, "disagree": 0}, "mean_difference": 0.13, "mean_absolute_difference_as_percent_of_the_mean_size": 7.1, "mean_absolute_difference_in_changes_between_members_as_percent_of_their_mean_size": 3.6}, "rev-vdW-DF2 against r²SCAN+rVV10": {"on_each_member's_sign": {"agree": 2, "disagree": 0}, "on_each_pair's_order": {"agree": 1, "disagree": 0}, "mean_difference": -0.04, "mean_absolute_difference_as_percent_of_the_mean_size": 2.2, "mean_absolute_difference_in_changes_between_members_as_percent_of_their_mean_size": 7.3}, "CCSD(T) on a cluster against r²SCAN+rVV10": {"on_each_member's_sign": {"agree": 2, "disagree": 0}, "on_each_pair's_order": {"agree": 1, "disagree": 0}, "mean_difference": 0.28, "mean_absolute_difference_as_percent_of_the_mean_size": 15.3, "mean_absolute_difference_in_changes_between_members_as_percent_of_their_mean_size": 7.3}, "RPBE against r²SCAN+rVV10": {"on_each_member's_sign": {"agree": 2, "disagree": 0}, "on_each_pair's_order": {"agree": 1, "disagree": 0}, "mean_difference": -0.105, "mean_absolute_difference_as_percent_of_the_mean_size": 5.8, "mean_absolute_difference_in_changes_between_members_as_percent_of_their_mean_size": 5.5}, "ωB97M-V on a cluster against r²SCAN+rVV10": {"on_each_member's_sign": {"agree": 2, "disagree": 0}, "on_each_pair's_order": {"agree": 1, "disagree": 0}, "mean_difference": 0.185, "mean_absolute_difference_as_percent_of_the_mean_size": 10.1, "mean_absolute_difference_in_changes_between_members_as_percent_of_their_mean_size": 1.8}}}, {"quantity": "the saddle's energy from the gas, in eV", "methods_and_checks": ["Plane-wave PAW DFT on slabs in VASP 6.6.1, with no zero-point terms. A learned potential proposed the structures, r²SCAN+rVV10 converged them, and any other method is a single point on those. This sort of step missed our check against measurements. Against 4 measured apparent activation energies, of silanes with silica's OH and of water with Al–CH₃, with zero-point terms added, r²SCAN+rVV10 was off by 0.27 eV on average (31% of their mean size), and too low in 2. On the same structures the error was 0.26 eV (30%) in HSE06-D3(BJ), 0.28 eV (33%) in rev-vdW-DF2, 0.48 eV (56%) in RPBE. Of 5 differences over 0.3 eV between those cases, r²SCAN+rVV10 had the right sign in 3, and was off by 0.45 eV (55%) on average. One reference was measured in supercritical CO₂, and one is our slope through two measured rates. No barrier of a metal precursor, or on a nitride, was checked. As a rough test of energies, one molecule's ligand exchanges in r²SCAN+rVV10 released this share of a whole cycle's measured heat, which includes the film's condensation: 72% for Al₂O₃. These checks, and any counts of repeated searches, are from calculations in our DFT code, another code. On our DFT code's structures for 81 cases, VASP's barriers and energies differed from that code's by a mean 0.016 eV in r²SCAN+rVV10 (1.4% of their mean size), by 0.009 eV or less in HSE06-D3(BJ) and RPBE (under 1%), and by 0.031 eV in rev-vdW-DF2 (3%). In the 38 quickest of 64 cases that were repeated whole, r²SCAN+rVV10's values differed by a median 0.013 eV (1%). But three of those searches ended with another path or site, and had values up to fourfold, or 1.5 eV, apart. RPBE has no dispersion term, so can put a state that dispersion binds, as it does a large adsorbed molecule, far too high. The methods' agreement is therefore also counted without it. A value “on a cluster” is a hybrid's on the slab, corrected to the named method on a cluster that is cut from it, and so isn't independent of that hybrid's."], "members": [{"member": "Ge", "r²SCAN+rVV10": 1.36, "CCSD(T) on a cluster": 1.74, "HSE06-D3(BJ)": 1.55, "rev-vdW-DF2": 1.38, "RPBE": 1.76, "ωB97M-V on a cluster": 1.6}, {"member": "Sn", "r²SCAN+rVV10": 0.76, "CCSD(T) on a cluster": 1.1, "HSE06-D3(BJ)": 0.96, "rev-vdW-DF2": 0.82, "RPBE": 1.14, "ωB97M-V on a cluster": 1.02}], "agreement": {"margin": 0.03, "all methods but CCSD(T) on a cluster and RPBE and ωB97M-V on a cluster": {"on_each_member's_sign": {"agree": 2, "disagree": 0}, "on_each_pair's_order": {"agree": 1, "disagree": 0}}, "all methods": {"on_each_member's_sign": {"agree": 2, "disagree": 0}, "on_each_pair's_order": {"agree": 1, "disagree": 0}}, "HSE06-D3(BJ) against r²SCAN+rVV10": {"on_each_member's_sign": {"agree": 2, "disagree": 0}, "on_each_pair's_order": {"agree": 1, "disagree": 0}, "mean_difference": 0.195, "mean_absolute_difference_as_percent_of_the_mean_size": 18.4, "mean_absolute_difference_in_changes_between_members_as_percent_of_their_mean_size": 1.7}, "rev-vdW-DF2 against r²SCAN+rVV10": {"on_each_member's_sign": {"agree": 2, "disagree": 0}, "on_each_pair's_order": {"agree": 1, "disagree": 0}, "mean_difference": 0.04, "mean_absolute_difference_as_percent_of_the_mean_size": 3.8, "mean_absolute_difference_in_changes_between_members_as_percent_of_their_mean_size": 6.7}, "CCSD(T) on a cluster against r²SCAN+rVV10": {"on_each_member's_sign": {"agree": 2, "disagree": 0}, "on_each_pair's_order": {"agree": 1, "disagree": 0}, "mean_difference": 0.36, "mean_absolute_difference_as_percent_of_the_mean_size": 34.0, "mean_absolute_difference_in_changes_between_members_as_percent_of_their_mean_size": 6.7}, "RPBE against r²SCAN+rVV10": {"on_each_member's_sign": {"agree": 2, "disagree": 0}, "on_each_pair's_order": {"agree": 1, "disagree": 0}, "mean_difference": 0.39, "mean_absolute_difference_as_percent_of_the_mean_size": 36.8, "mean_absolute_difference_in_changes_between_members_as_percent_of_their_mean_size": 3.3}, "ωB97M-V on a cluster against r²SCAN+rVV10": {"on_each_member's_sign": {"agree": 2, "disagree": 0}, "on_each_pair's_order": {"agree": 1, "disagree": 0}, "mean_difference": 0.25, "mean_absolute_difference_as_percent_of_the_mean_size": 23.6, "mean_absolute_difference_in_changes_between_members_as_percent_of_their_mean_size": 3.3}}}, {"quantity": "the adsorption energy, in eV", "methods_and_checks": ["Plane-wave PAW DFT on slabs in VASP 6.6.1, with no zero-point terms. A learned potential proposed the structures, r²SCAN+rVV10 converged them, and any other method is a single point on those. This sort of step missed our check against measurements. Against 4 measured apparent activation energies, of silanes with silica's OH and of water with Al–CH₃, with zero-point terms added, r²SCAN+rVV10 was off by 0.27 eV on average (31% of their mean size), and too low in 2. On the same structures the error was 0.26 eV (30%) in HSE06-D3(BJ), 0.28 eV (33%) in rev-vdW-DF2, 0.48 eV (56%) in RPBE. Of 5 differences over 0.3 eV between those cases, r²SCAN+rVV10 had the right sign in 3, and was off by 0.45 eV (55%) on average. One reference was measured in supercritical CO₂, and one is our slope through two measured rates. No barrier of a metal precursor, or on a nitride, was checked. As a rough test of energies, one molecule's ligand exchanges in r²SCAN+rVV10 released this share of a whole cycle's measured heat, which includes the film's condensation: 72% for Al₂O₃. These checks, and any counts of repeated searches, are from calculations in our DFT code, another code. On our DFT code's structures for 81 cases, VASP's barriers and energies differed from that code's by a mean 0.016 eV in r²SCAN+rVV10 (1.4% of their mean size), by 0.009 eV or less in HSE06-D3(BJ) and RPBE (under 1%), and by 0.031 eV in rev-vdW-DF2 (3%). In the 38 quickest of 64 cases that were repeated whole, r²SCAN+rVV10's values differed by a median 0.013 eV (1%). But three of those searches ended with another path or site, and had values up to fourfold, or 1.5 eV, apart. RPBE has no dispersion term, so can put a state that dispersion binds, as it does a large adsorbed molecule, far too high. The methods' agreement is therefore also counted without it. A value “on a cluster” is a hybrid's on the slab, corrected to the named method on a cluster that is cut from it, and so isn't independent of that hybrid's."], "members": [{"member": "Ge", "r²SCAN+rVV10": -0.74, "CCSD(T) on a cluster": -0.65, "HSE06-D3(BJ)": -0.67, "rev-vdW-DF2": -0.66, "RPBE": -0.25, "ωB97M-V on a cluster": -0.67}, {"member": "Sn", "r²SCAN+rVV10": -0.79, "CCSD(T) on a cluster": -0.71, "HSE06-D3(BJ)": -0.73, "rev-vdW-DF2": -0.71, "RPBE": -0.29, "ωB97M-V on a cluster": -0.73}], "agreement": {"margin": 0.03, "all methods but CCSD(T) on a cluster and RPBE and ωB97M-V on a cluster": {"on_each_member's_sign": {"agree": 2, "disagree": 0}, "on_each_pair's_order": {"agree": 1, "disagree": 0}}, "all methods": {"on_each_member's_sign": {"agree": 2, "disagree": 0}, "on_each_pair's_order": {"agree": 1, "disagree": 0}}, "HSE06-D3(BJ) against r²SCAN+rVV10": {"on_each_member's_sign": {"agree": 2, "disagree": 0}, "on_each_pair's_order": {"agree": 1, "disagree": 0}, "mean_difference": 0.065, "mean_absolute_difference_as_percent_of_the_mean_size": 8.5, "mean_absolute_difference_in_changes_between_members_as_percent_of_their_mean_size": 20.0}, "rev-vdW-DF2 against r²SCAN+rVV10": {"on_each_member's_sign": {"agree": 2, "disagree": 0}, "on_each_pair's_order": {"agree": 1, "disagree": 0}, "mean_difference": 0.08, "mean_absolute_difference_as_percent_of_the_mean_size": 10.5, "mean_absolute_difference_in_changes_between_members_as_percent_of_their_mean_size": 0.0}, "CCSD(T) on a cluster against r²SCAN+rVV10": {"on_each_member's_sign": {"agree": 2, "disagree": 0}, "on_each_pair's_order": {"agree": 1, "disagree": 0}, "mean_difference": 0.085, "mean_absolute_difference_as_percent_of_the_mean_size": 11.1, "mean_absolute_difference_in_changes_between_members_as_percent_of_their_mean_size": 20.0}, "RPBE against r²SCAN+rVV10": {"on_each_member's_sign": {"agree": 2, "disagree": 0}, "on_each_pair's_order": {"agree": 1, "disagree": 0}, "mean_difference": 0.495, "mean_absolute_difference_as_percent_of_the_mean_size": 64.7, "mean_absolute_difference_in_changes_between_members_as_percent_of_their_mean_size": 20.0}, "ωB97M-V on a cluster against r²SCAN+rVV10": {"on_each_member's_sign": {"agree": 2, "disagree": 0}, "on_each_pair's_order": {"agree": 1, "disagree": 0}, "mean_difference": 0.065, "mean_absolute_difference_as_percent_of_the_mean_size": 8.5, "mean_absolute_difference_in_changes_between_members_as_percent_of_their_mean_size": 20.0}}}, {"quantity": "the reaction energy, in eV", "methods_and_checks": ["Plane-wave PAW DFT on slabs in VASP 6.6.1, with no zero-point terms. A learned potential proposed the structures, r²SCAN+rVV10 converged them, and any other method is a single point on those. This sort of step missed our check against measurements. Against 4 measured apparent activation energies, of silanes with silica's OH and of water with Al–CH₃, with zero-point terms added, r²SCAN+rVV10 was off by 0.27 eV on average (31% of their mean size), and too low in 2. On the same structures the error was 0.26 eV (30%) in HSE06-D3(BJ), 0.28 eV (33%) in rev-vdW-DF2, 0.48 eV (56%) in RPBE. Of 5 differences over 0.3 eV between those cases, r²SCAN+rVV10 had the right sign in 3, and was off by 0.45 eV (55%) on average. One reference was measured in supercritical CO₂, and one is our slope through two measured rates. No barrier of a metal precursor, or on a nitride, was checked. As a rough test of energies, one molecule's ligand exchanges in r²SCAN+rVV10 released this share of a whole cycle's measured heat, which includes the film's condensation: 72% for Al₂O₃. These checks, and any counts of repeated searches, are from calculations in our DFT code, another code. On our DFT code's structures for 81 cases, VASP's barriers and energies differed from that code's by a mean 0.016 eV in r²SCAN+rVV10 (1.4% of their mean size), by 0.009 eV or less in HSE06-D3(BJ) and RPBE (under 1%), and by 0.031 eV in rev-vdW-DF2 (3%). In the 38 quickest of 64 cases that were repeated whole, r²SCAN+rVV10's values differed by a median 0.013 eV (1%). But three of those searches ended with another path or site, and had values up to fourfold, or 1.5 eV, apart. RPBE has no dispersion term, so can put a state that dispersion binds, as it does a large adsorbed molecule, far too high. The methods' agreement is therefore also counted without it. A value “on a cluster” is a hybrid's on the slab, corrected to the named method on a cluster that is cut from it, and so isn't independent of that hybrid's."], "members": [{"member": "Ge", "r²SCAN+rVV10": -0.93, "CCSD(T) on a cluster": -0.86, "HSE06-D3(BJ)": -0.83, "rev-vdW-DF2": -0.85, "RPBE": -0.87, "ωB97M-V on a cluster": -0.88}, {"member": "Sn", "r²SCAN+rVV10": -0.93, "CCSD(T) on a cluster": -0.82, "HSE06-D3(BJ)": -0.78, "rev-vdW-DF2": -0.84, "RPBE": -0.86, "ωB97M-V on a cluster": -0.84}], "agreement": {"margin": 0.03, "all methods but CCSD(T) on a cluster and RPBE and ωB97M-V on a cluster": {"on_each_member's_sign": {"agree": 2, "disagree": 0}, "on_each_pair's_order": {"agree": 0, "disagree": 0, "too_close_to_tell": 1}}, "all methods": {"on_each_member's_sign": {"agree": 2, "disagree": 0}, "on_each_pair's_order": {"agree": 0, "disagree": 0, "too_close_to_tell": 1}}, "HSE06-D3(BJ) against r²SCAN+rVV10": {"on_each_member's_sign": {"agree": 2, "disagree": 0}, "on_each_pair's_order": {"agree": 0, "disagree": 0, "too_close_to_tell": 1}, "mean_difference": 0.125, "mean_absolute_difference_as_percent_of_the_mean_size": 13.4, "mean_absolute_difference_in_changes_between_members_as_percent_of_their_mean_size": null}, "rev-vdW-DF2 against r²SCAN+rVV10": {"on_each_member's_sign": {"agree": 2, "disagree": 0}, "on_each_pair's_order": {"agree": 0, "disagree": 0, "too_close_to_tell": 1}, "mean_difference": 0.085, "mean_absolute_difference_as_percent_of_the_mean_size": 9.1, "mean_absolute_difference_in_changes_between_members_as_percent_of_their_mean_size": null}, "CCSD(T) on a cluster against r²SCAN+rVV10": {"on_each_member's_sign": {"agree": 2, "disagree": 0}, "on_each_pair's_order": {"agree": 0, "disagree": 0, "too_close_to_tell": 1}, "mean_difference": 0.09, "mean_absolute_difference_as_percent_of_the_mean_size": 9.7, "mean_absolute_difference_in_changes_between_members_as_percent_of_their_mean_size": null}, "RPBE against r²SCAN+rVV10": {"on_each_member's_sign": {"agree": 2, "disagree": 0}, "on_each_pair's_order": {"agree": 0, "disagree": 0, "too_close_to_tell": 1}, "mean_difference": 0.065, "mean_absolute_difference_as_percent_of_the_mean_size": 7.0, "mean_absolute_difference_in_changes_between_members_as_percent_of_their_mean_size": null}, "ωB97M-V on a cluster against r²SCAN+rVV10": {"on_each_member's_sign": {"agree": 2, "disagree": 0}, "on_each_pair's_order": {"agree": 0, "disagree": 0, "too_close_to_tell": 1}, "mean_difference": 0.07, "mean_absolute_difference_as_percent_of_the_mean_size": 7.5, "mean_absolute_difference_in_changes_between_members_as_percent_of_their_mean_size": null}}}]}